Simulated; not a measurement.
{"material": "amorphous Si₇₄H₁₉O₇ at 2.153 g/cm³", "family": "covalent amorphous films", "design": {"base": "Si", "second": "H", "second_percent": 19, "third": "O", "third_percent": 7, "fourth": null, "fourth_percent": 0, "packing": 95}, "nominal_atomic_percent": {"H": 19.0, "O": 7.0, "Si": 74.0}, "method": "One cell of this glass, which learned potentials quenched from the melt and DFT then relaxed. One cell's values scatter about the glass's. Springs hindered gas molecules from forming while it was hot, and O from bonding to C or H. The density is an input. So fast a quench leaves far more dangling bonds than a real film has, and the composition may really crystallise or unmix. VASP then calculated the cells in r²SCAN+rVV10 at one k-point, without spin. A cell counts as relaxed if no force is over 0.15 eV/Å. A learned potential proposes how the ions follow a strain or a field, and directions in which it slides are pinned. That can leave one cell's modulus a fifth too high. The moduli are Voigt's averages, an upper bound. Neighbours are counted within 0.4 Å of the sum of their covalent radii but not across four-membered rings, and their means are over the atoms other than hydrogen. The mean bond length averages each kind of bond's median, and leaves out bonds to hydrogen. The formation energy is from the elements' crystals and molecules, whose runs had their own cutoff and k-meshes, with no correction. The electrons' responses are plain r²SCAN's. The spectrum is of independent electrons on a finer mesh, with the empty bands raised by HSE06's shift. The index is at 633 nm, from ε∞ in a finite field, with that spectrum's dispersion. A defect's absorption can pull a cell's index below √ε∞.", "check_against_measurements": {"summary": "Against measurements on deposited films, at their measured densities, this method's mean error, and its root-mean-square error in a change, were: Young's modulus 15% high and 31% (9 cases, and 4 with no value); index 31% high and 76% (10 cases, and 7 with no value); dielectric constant κ 4% low and 23% (13 cases, and 1 with no value). Over amorphous materials of all sorts, they were 1% high and 2% for 50 bond lengths, and 1% high and 13% for 53 coordination numbers. The index did no better than predicting no change. No formation energy or thermal conductivity was compared.", "properties": {"Young's modulus": {"bar": "missed, with an error in a change of 31%, against a bar of 22% and 143% for predicting no change", "least_change_taken_as_resolved": "37%"}, "dielectric constant κ": {"bar": "missed, with an error in a change of 23%, against a bar of 15% and 40% for predicting no change", "least_change_taken_as_resolved": "27%"}, "mean bond length": {"bar": "missed, with an error in a change of 2.7% among films, against a bar of 2% and 22% for predicting no change", "least_change_taken_as_resolved": "4%"}, "mean coordination number": {"bar": "missed, with an error in a change of 13% (15% among films), against a bar of 10% and 69% for predicting no change", "least_change_taken_as_resolved": "17%"}}, "failed": {"refractive index": "an error in a change of 76%, against a bar of 3.5% and 18% for predicting no change"}}, "doubts": ["Its gap in r²SCAN is under 0.25 eV on the spectrum's finer mesh, and defect levels often inflate such a cell's ε∞, which here is 10.8."], "atoms_in_the_cell": {"H": 22, "O": 8, "Si": 86}, "density_g_per_cm3": 2.153, "youngs_modulus_gpa": 84.79, "mean_coordination": 3.83, "mean_bond_length_angstrom": 2.284, "formation_energy_ev_per_atom": -0.071, "pressure_gpa": 1.503, "static_dielectric_constant": 12.636, "refractive_index": 3.574, "bulk_modulus_gpa": 53.882, "shear_modulus_gpa": 34.252, "electronic_dielectric_constant": 10.777, "hse06_gap_between_levels_at_gamma_ev": 0.523, "failures": [], "structure_from_the_learned_potential": {"cubic_cell_side_angstrom": 12.554, "positions_angstrom": {"H": [[9.405, 3.22, 1.949], [11.146, 1.431, 6.357], [11.857, 2.602, 0.462], [6.798, 3.194, 8.439], [4.2, 3.438, 10.666], [3.534, 2.404, 4.001], [9.848, 0.876, 1.022], [1.58, 2.669, 1.304], [7.978, 1.063, 2.93], [4.602, 0.722, 5.678], [2.718, 1.842, 11.293], [6.224, 10.756, 9.655], [4.575, 1.087, 1.271], [4.925, 3.36, 6.88], [6.886, 9.396, 3.201], [9.091, 2.661, 6.909], [4.344, 0.175, 3.439], [7.089, 1.62, 0.012], [5.45, 3.321, 3.134], [6.654, 12.456, 1.29], [10.609, 3.328, 4.052], [7.553, 1.576, 6.365]], "O": [[10.168, 12.169, 8.528], [4.063, 1.535, 7.878], [11.099, 1.086, 10.328], [8.676, 0.049, 10.749], [6.369, 0.722, 8.741], [4.468, 11.463, 7.97], [8.8, 1.838, 9.019], [4.308, 0.29, 10.241]], "Si": [[8.411, 12.467, 3.767], [8.087, 0.24, 6.024], [11.028, 6.014, 1.928], [1.001, 11.06, 3.493], [0.414, 8.63, 0.56], [1.443, 2.042, 10.574], [11.758, 6.531, 10.611], [2.39, 9.089, 6.548], [6.976, 5.794, 6.233], [5.749, 6.064, 10.517], [7.661, 9.38, 5.583], [2.193, 5.466, 8.766], [0.217, 5.94, 7.528], [7.473, 7.578, 0.916], [3.71, 11.809, 11.387], [12.355, 5.799, 5.229], [3.32, 8.47, 2.777], [0.813, 11.201, 8.992], [7.186, 2.043, 9.291], [0.768, 0.828, 3.823], [11.308, 10.729, 6.068], [3.4, 0.192, 1.041], [11.072, 7.423, 0.063], [9.734, 10.839, 2.732], [7.332, 5.664, 2.325], [8.573, 5.637, 7.958], [8.965, 7.584, 11.68], [3.756, 9.97, 8.28], [8.082, 5.883, 10.267], [1.494, 3.211, 8.584], [3.817, 7.818, 4.992], [11.809, 3.93, 8.337], [5.963, 7.916, 6.01], [0.05, 3.293, 11.927], [6.977, 11.16, 0.637], [11.54, 7.572, 3.794], [11.056, 4.303, 10.539], [3.744, 5.498, 4.675], [9.655, 7.597, 7.36], [11.529, 9.949, 3.934], [5.284, 8.27, 8.202], [8.916, 4.141, 11.57], [0.0, 0.255, 10.496], [9.175, 4.564, 1.341], [7.064, 2.683, 11.533], [8.431, 5.808, 4.41], [10.376, 4.535, 4.901], [1.261, 10.633, 1.196], [1.477, 6.216, 10.834], [8.991, 9.466, 10.398], [1.112, 7.655, 2.532], [4.432, 6.105, 8.538], [10.379, 12.043, 0.831], [1.309, 1.223, 1.575], [8.394, 9.487, 7.903], [4.788, 0.333, 8.691], [4.483, 12.108, 4.776], [4.943, 4.812, 6.606], [3.584, 10.454, 1.503], [3.741, 7.263, 0.761], [9.41, 7.846, 5.002], [5.595, 7.867, 12.114], [6.786, 9.376, 9.622], [8.816, 11.32, 11.783], [2.611, 1.826, 7.11], [5.118, 4.743, 2.813], [5.175, 4.084, 11.595], [3.884, 4.874, 0.812], [2.202, 8.214, 11.693], [2.263, 2.389, 4.78], [2.499, 10.164, 10.264], [1.428, 12.424, 7.033], [9.452, 11.392, 7.263], [12.069, 0.401, 5.796], [6.69, 11.354, 4.894], [7.843, 9.568, 2.068], [1.64, 4.78, 0.136], [0.16, 9.502, 7.556], [11.641, 7.671, 8.524], [5.117, 10.181, 12.281], [9.698, 0.653, 9.656], [0.762, 5.395, 2.156], [2.45, 11.05, 5.349], [0.06, 12.331, 0.233], [1.575, 4.611, 4.229], [9.887, 3.884, 7.05]]}}, "structure_relaxed_by_dft": {"cubic_cell_side_angstrom": 12.554, "positions_angstrom": {"H": [[9.372, 3.182, 1.947], [11.095, 1.383, 6.324], [11.833, 2.635, 0.489], [6.83, 3.252, 8.44], [4.186, 3.437, 10.666], [3.55, 2.429, 4.035], [9.889, 0.915, 1.095], [1.561, 2.655, 1.323], [8.206, 1.065, 2.888], [4.612, 0.761, 5.678], [2.708, 1.792, 11.315], [6.268, 10.711, 9.774], [4.544, 1.133, 1.291], [4.945, 3.316, 6.855], [6.881, 9.37, 3.164], [9.033, 2.696, 6.944], [4.233, 0.195, 3.433], [7.062, 1.562, 12.518], [5.423, 3.282, 3.152], [6.579, 12.435, 1.398], [10.641, 3.266, 4.097], [7.7, 1.581, 6.281]], "O": [[10.197, 12.203, 8.492], [4.049, 1.526, 7.889], [11.092, 1.061, 10.361], [8.648, 0.013, 10.687], [6.397, 0.762, 8.684], [4.509, 11.46, 7.979], [8.826, 1.862, 9.026], [4.372, 0.31, 10.245]], "Si": [[8.485, 12.427, 3.734], [8.083, 0.178, 5.996], [11.009, 5.97, 1.936], [1.029, 11.055, 3.512], [0.337, 8.673, 0.532], [1.438, 2.051, 10.599], [11.762, 6.522, 10.638], [2.417, 9.1, 6.602], [6.975, 5.779, 6.217], [5.765, 6.055, 10.499], [7.615, 9.402, 5.44], [2.192, 5.506, 8.753], [0.176, 5.985, 7.555], [7.436, 7.544, 0.914], [3.781, 11.822, 11.385], [12.333, 5.779, 5.259], [3.297, 8.481, 2.801], [0.8, 11.229, 8.984], [7.204, 2.076, 9.268], [0.76, 0.827, 3.83], [11.314, 10.673, 6.064], [3.405, 0.192, 1.035], [11.04, 7.386, 0.087], [9.744, 10.758, 2.66], [7.297, 5.648, 2.339], [8.572, 5.69, 7.961], [8.941, 7.595, 11.726], [3.821, 9.957, 8.309], [8.101, 5.905, 10.276], [1.504, 3.245, 8.616], [3.778, 7.797, 5.021], [11.812, 3.941, 8.349], [5.955, 7.911, 5.98], [0.05, 3.313, 11.961], [6.976, 11.213, 0.649], [11.457, 7.488, 3.793], [11.059, 4.297, 10.548], [3.722, 5.475, 4.698], [9.62, 7.676, 7.387], [11.549, 9.936, 3.912], [5.361, 8.262, 8.211], [8.909, 4.131, 11.562], [12.552, 0.253, 10.525], [9.139, 4.529, 1.346], [7.05, 2.669, 11.527], [8.437, 5.764, 4.401], [10.369, 4.485, 4.918], [1.259, 10.631, 1.21], [1.493, 6.246, 10.831], [9.139, 9.468, 10.468], [1.112, 7.643, 2.453], [4.444, 6.116, 8.519], [10.352, 12.069, 0.825], [1.298, 1.208, 1.577], [8.267, 9.537, 7.698], [4.825, 0.342, 8.684], [4.461, 12.148, 4.77], [4.951, 4.776, 6.605], [3.592, 10.451, 1.51], [3.729, 7.289, 0.733], [9.379, 7.829, 5.007], [5.589, 7.881, 12.074], [6.938, 9.394, 9.55], [8.798, 11.338, 11.795], [2.601, 1.852, 7.136], [5.099, 4.713, 2.851], [5.171, 4.084, 11.591], [3.897, 4.895, 0.82], [2.167, 8.276, 11.686], [2.277, 2.373, 4.81], [2.522, 10.223, 10.259], [1.403, 12.46, 7.023], [9.475, 11.384, 7.261], [12.025, 0.361, 5.758], [6.665, 11.399, 4.773], [7.818, 9.548, 2.013], [1.663, 4.81, 0.137], [0.175, 9.488, 7.573], [11.59, 7.715, 8.581], [5.136, 10.183, 12.313], [9.7, 0.649, 9.647], [0.742, 5.365, 2.175], [2.458, 11.048, 5.37], [0.045, 12.321, 0.256], [1.553, 4.588, 4.255], [9.863, 3.899, 7.086]]}}, "run_times": ["melt and quenches on learned NEPs in LAMMPS, and an anneal on PET-MAD-S 1.6, 6 runs (115 to 116 atoms): 4,417 to 4,646 s each on 4 vCPUs (AMD EPYC).", "r²SCAN+rVV10 relaxation in VASP, 6 runs (115 to 116 atoms): 727 to 3,616 s each on 16 vCPUs (AMD EPYC, Intel Xeon).", "r²SCAN response to a field in VASP, with no result: 142 s on 16 vCPUs (AMD EPYC).", "r²SCAN+rVV10 elastic constants in VASP, 6 runs (115 to 116 atoms): 1,644 to 3,489 s each on 16 vCPUs (AMD EPYC, Intel Xeon).", "HSE06 levels in VASP, 4 runs (115 to 116 atoms): 125 to 369 s each on 16 vCPUs (AMD EPYC, Intel Xeon).", "r²SCAN optical spectrum in VASP, 4 runs (115 to 116 atoms): 563 to 1,198 s each on 16 vCPUs (AMD EPYC, Intel Xeon).", "r²SCAN response to a field in VASP, 3 runs (115 to 116 atoms): 1,488 to 2,487 s each on 16 vCPUs (AMD EPYC).", "r²SCAN+rVV10 force constants in VASP, 3 runs (115 to 116 atoms): 938 to 1,251 s each on 16 vCPUs (AMD EPYC, Intel Xeon)."]}